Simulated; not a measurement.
{"material": "amorphous Cu₅₆Ca₃₂B₁₂", "nominal_atomic_percent": {"B": 12.0, "Ca": 32.0, "Cu": 56.0}, "how_its_cells_were_made": "The learned potential PET-MAD-S 1.6 cooled 6 melts of about 100 atoms (starting temperature 2600 to 2800 K) at 70 to 78 K/ps, with its pressure corrected to DFT's, to 45% of their starting temperature, and then to 300 K in a few ps. VASP, in r²SCAN at one k-point, without spin, then relaxed each glass's atoms and volume at 0 K. So fast a quench leaves more disorder than a real glass has, and the composition may really crystallise or unmix.", "cell": "Number 3 of 6. One cell's values scatter about the glass's.", "atoms_in_the_cell": {"B": 12, "Ca": 32, "Cu": 56}, "structure": {"method": "A learned potential's quench, relaxed in r²SCAN by VASP.", "cubic_cell_side_angstrom": 12.243, "positions_angstrom": {"B": [[5.66, 7.03, 7.26], [8.6, 9.24, 8.36], [6.67, 0.09, 7.5], [11.95, 8.95, 2.71], [1.02, 9.18, 3.7], [6.37, 8.75, 3.32], [7.19, 10.21, 0.37], [8.13, 9.06, 11.99], [6.36, 7.15, 3.02], [9.98, 5.72, 2.31], [11.2, 5.2, 1.42], [5.97, 5.57, 3.2]], "Ca": [[11.11, 10.14, 8.43], [6.23, 8.71, 10.18], [9.17, 8.26, 3.46], [9.68, 6.59, 8.43], [0.44, 6.11, 3.63], [11.68, 3.04, 10.4], [9.6, 1.29, 7.74], [0.76, 6.08, 11.83], [6.05, 2.41, 11.78], [5.74, 10.62, 5.12], [6.91, 2.22, 5.55], [3.49, 6.92, 9.52], [9.23, 6.58, 12.0], [4.46, 0.3, 9.43], [4.99, 4.04, 8.28], [5.15, 0.83, 2.64], [3.1, 3.82, 2.16], [11.95, 4.36, 6.75], [2.19, 2.05, 7.44], [3.68, 7.17, 3.64], [1.58, 12.02, 2.26], [5.83, 5.85, 0.45], [7.52, 5.75, 5.71], [1.26, 11.75, 10.9], [7.96, 11.55, 10.24], [9.06, 11.64, 4.62], [10.57, 10.14, 0.38], [0.47, 11.81, 5.59], [9.1, 3.52, 0.91], [11.27, 2.48, 3.55], [1.53, 8.27, 6.57], [4.37, 9.56, 1.53]], "Cu": [[9.47, 9.06, 6.43], [10.03, 5.38, 4.37], [9.37, 3.67, 6.06], [9.17, 8.85, 10.25], [7.56, 4.66, 10.38], [7.96, 1.56, 2.74], [6.41, 3.64, 2.71], [6.8, 6.18, 8.68], [7.78, 12.15, 1.06], [3.5, 9.78, 8.91], [0.54, 6.45, 8.93], [2.56, 4.5, 5.18], [3.12, 6.79, 0.66], [10.81, 7.11, 5.83], [10.01, 0.33, 2.05], [7.13, 8.44, 7.24], [9.39, 1.07, 12.03], [6.88, 1.78, 8.58], [2.64, 10.1, 4.43], [2.3, 8.76, 11.73], [1.78, 2.25, 4.51], [4.88, 0.69, 6.7], [8.04, 10.88, 7.34], [8.58, 3.61, 3.77], [8.57, 2.48, 10.25], [3.86, 10.46, 11.18], [4.05, 2.46, 5.2], [1.31, 8.91, 9.55], [11.34, 7.34, 1.63], [3.32, 4.69, 11.5], [7.04, 10.5, 2.54], [11.46, 9.19, 4.87], [7.99, 5.78, 2.61], [2.95, 2.52, 10.57], [3.21, 0.23, 4.86], [3.41, 10.87, 6.7], [11.49, 8.02, 10.36], [10.79, 0.34, 10.36], [5.7, 11.57, 12.22], [1.9, 4.39, 9.46], [4.93, 4.56, 4.57], [1.49, 8.4, 1.76], [2.17, 5.42, 7.36], [1.69, 2.02, 0.25], [4.15, 6.16, 6.3], [1.6, 11.07, 8.2], [3.65, 0.62, 12.21], [0.01, 0.59, 8.48], [0.04, 3.59, 1.0], [5.66, 10.55, 7.92], [4.48, 8.61, 7.01], [7.18, 8.31, 1.39], [11.69, 1.18, 0.55], [8.13, 3.91, 8.15], [5.9, 7.81, 5.12], [11.34, 10.88, 3.09]]}}, "density": {"method": "The volume that VASP's r²SCAN gave after the learned potential's quench.", "known_error": "Against 31 measured amorphous metals it was 3% high on average, and its root-mean-square error in a change was 9%.", "g_per_cm3": 4.5}, "resistivity": {"method": "Calculated by the Kubo–Greenwood formula, in r²SCAN without spin, by our plane-wave PAW DFT code, at 500 eV on a shifted 3×3×3 mesh. The formula's delta function is broadened to a half-width of 0.1 eV at 1/e of its height. The conductivity is averaged over the axes. The structure is VASP's relaxed one, with no thermal motion, so the temperature enters only by the Fermi function. Spin–orbit coupling, localisation beyond the cell, and a real sample's impurities, voids and surfaces are left out.", "known_error": "It narrowly missed our bar on 93 measured amorphous metals with under 40% of Mn, Fe and Co. It was about 10% low on average, and the root-mean-square error of the logarithm was 26% (32% among films), against 53% for one constant. By a split made afterwards, the 71 that are based on transition metals give 21% against 28%, with 83% of clearly different pairs in the right order, where our bar is 85%. All ten that measure over 300 µΩ cm came out at 0.4 to 0.7 of that. Only one of the 93 held nitrogen, and none was a boride or phosphide of an early transition metal.", "at_300_k_microohm_cm": 164.0, "at_other_broadenings_microohm_cm": {"0.05 eV": 148.0, "0.2 eV": 168.0, "0.4 eV": 169.0}, "notes_on_the_results": {"cautions": ["Among the checked alloys that were calculated at 100 to 200 µΩ cm, one constant did as well as this method (22%), so a small difference from another such alloy may not be real."]}}, "density_of_states": {"method": "Our sums over the same levels, in r²SCAN without spin, by our plane-wave PAW DFT code, each broadened by exp(−x²/s²) with s = 0.15 eV, and counting both spins.", "known_error": "It wasn't checked against measurements. A measured Sommerfeld coefficient is larger than the bare one, by the electrons' coupling to vibrations and spins.", "at_the_fermi_level_per_ev_and_atom": 0.4}, "run_times": ["r²SCAN ground state and Kubo–Greenwood sums in our DFT code (100 atoms): 368 s on 16 vCPUs (AMD EPYC)."]}